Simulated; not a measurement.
{"formula": "Tl2BaUCl8", "space_group": "Pmmm", "property": "effective masses", "method": {"name": "r²SCAN+rVV10 without spin–orbit coupling or phonons, as the bare bands' conductivity masses, averaged over each edge's carriers at 300 K", "program": "The DFT code and BoltzTraP2 26.3.1"}, "notes": ["A carrier's mass is the harmonic mean over directions.", "The distance to the next band is the least at one k-point, among the states within 0.1 eV of the edge.", "A density-of-states mass is that of one band with both spins which would hold as many carriers.", "The moments are held in their order, which a real crystal may have lost at 300 K. Another order, even of nearly the same energy, can halve or double a heavy mass.", "Values are capped at 50 mₑ. A heavier mass is only rough, and the interpolation's noise can make it far too light.", "In reality an actinide's 5f bands are much changed by spin–orbit coupling and by correlation, which are left out, so the figures for any edge that is made of them are only a rough guide.", "Coordinates of k are in the reciprocal axes of the conventional cell.", "The remaining notes are on the crystal's structure and ground state.", "A partly filled 5f shell has several states in r²SCAN, and a calculation can end in one that is up to 0.1 eV per atom above the lowest, with another gap and another ranking of the magnetic orders. In our tests against measurement, r²SCAN bound uranium's fluorides and chlorides too strongly, by 0.06 to 0.24 eV per atom, and most at its highest valences.", "The ground state's moments on uranium are the spins alone, without the orbital moments that spin–orbit coupling brings. The real moments on uranium, and their order, may be quite different, or they may vanish.", "r²SCAN puts the filled 5f levels of uranium too high and the empty ones too low, so the real gap may be much wider than r²SCAN's, as it was by 1.5 to 2 eV in our tests of three dioxides.", "With spin–orbit coupling a gap in r²SCAN+rVV10 is usually too narrow, so it needn't be nearer the real one than the gap without.", "r²SCAN+rVV10 can choose the wrong magnetic order, or give one to a crystal that really has none."], "caution": "Some of these results are doubtful; see the notes after them.", "values": {"electron_mass_mₑ": 33, "electron_masses_by_direction_mₑ": {"along a": 16, "along b": "over 50", "along c": "over 50"}, "electron_density_of_states_mass_mₑ": 13, "effective_density_of_conduction_states_at_300_K_per_cm3": 1.1e+21, "conduction_bottom_at": "zone-boundary point k = (0, 0.5, 0)", "distance_to_the_next_conduction_band_of_its_spin_eV": 0.0, "distance_to_the_conduction_bottom_of_the_other_spin_eV": 0.94, "hole_mass_mₑ": 3.2, "hole_masses_by_direction_mₑ": {"along a": 2.0, "along b": 3.6, "along c": 5.7}, "hole_density_of_states_mass_mₑ": 1.7, "effective_density_of_valence_states_at_300_K_per_cm3": 5.6e+19, "valence_top_at": "Γ", "distance_to_the_next_valence_band_of_its_spin_eV": 0.22, "distance_to_the_valence_top_of_the_other_spin_eV": 0.54}, "structure": {"cell": {"a": 4.913, "b": 7.515, "c": 9.808}, "sites": [["Tl", "2q", 0, 0, 0.2506], ["Ba", "1f", 0.5, 0.5, 0], ["U", "1h", 0.5, 0.5, 0.5], ["Cl", "2m", 0, 0.2514, 0], ["Cl", "2n", 0, 0.2981, 0.5], ["Cl", "4v", 0.5, 0.2792, 0.2833]], "relaxed_in": "r²SCAN+rVV10", "starting_structure": "a calculated one from the Alexandria database"}, "ground_state": {"method": "r²SCAN+rVV10", "program": "dft", "energy_above_hull_meV_per_atom": 50, "magnetic_order": "ferromagnetic", "kind_of_order_is_decided_in_this_method": false}, "notes_on_the_results": {"notes": ["Electrons, whose edge lies at the zone-boundary point k = (0, 0.5, 0): 16.1 mₑ along a, 55 along b and 94 along c, with a harmonic mean of 33.0. Their density-of-states mass, that of one band with both spins which would hold as many carriers as all their valleys do, is 12.8 mₑ. At the edge's own wavevector, the next band of its spin lies 0.10 eV higher. Among the states within 0.1 eV of the edge, that vertical distance falls to zero. The other spin's edge lies about 0.94 eV higher.", "HSE06 puts the valence top at zone-boundary point k = (0, 0.5, 0), so the holes' masses may differ from these.", "The gap of these bands, 0.83 eV, is well under HSE06's, 2.57, so their edges may be other states than the real ones, or have other shapes.", "The remaining notes are on the crystal's structure and ground state.", "The crystal's relaxation began in space group P2/m with 12 atoms in the primitive cell, and ended within 0.03 Å of the higher symmetry of space group Pmmm.", "The crystal's strongest bonds, judged by their lengths, formed layers before its relaxation, and now form a three-dimensional network.", "The magnetic order is undecided, since the lowest states are too close to rank with confidence."], "on_the_method": {"known_error": "We have no test on magnets or on bands as narrow as its electrons' and holes', whose masses depend strongly on the functional, and whose real carriers often hop as small polarons."}}, "run_times": {"this_property": ["r²SCAN+rVV10 single point with band energies, 5 runs (12 atoms, 120 k-points, spin-polarised): from 25 s (bands at 52 k-points) to 86 s (bands at 320 k-points) on 16 vCPUs, summing to 4.0 min.", "BoltzTraP2, band interpolation and Boltzmann transport (12 atoms, 4 bands, 326 irreducible k-points): 4 s on 4 vCPUs (AMD EPYC).", "Together these used 65 vCPU-minutes."]}}